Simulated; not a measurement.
{"formula": "C10H8I3N2Sb", "space_group": "P-1", "property": "relaxed structure and formation energy", "method": {"name": "r²SCAN+rVV10", "program": "dft", "known_error": "On molecular and organic crystals with hydrogen in our tests, none with a Hubbard U, it put 14 formation energies 0.1 eV per atom below their measured enthalpies, and made volumes 5% too small, on average. Its competing phases and elements may have used any of our builds. Put on one zero, their energies agreed within 0.13 meV per atom in nine of ten, but about one magnetic run in fifty ended in another state."}, "notes": ["The values with spin–orbit coupling rest on a further run, with no atom moved. All the others leave it out.", "The hull is built from a list of measured and predicted phases of these elements, in the same method. Most of those were relaxed by a learned potential and then loosely by DFT, which in a few left the potential's cell as it was.", "The formation energy leaves out zero-point energy, which matters with so much hydrogen.", "An organic compound can lie far above the hull and still keep, since its bonds change only over high barriers.", "The groups are judged by their atoms' distances, and leave out bonds to metals.", "A label such as N1 counts that element's sites, in the structure's order.", "Our list of phases has no other structure of this formula, so none was compared.", "The gap in r²SCAN+rVV10 is typically 20 to 30% too narrow, by our tests.", "With spin–orbit coupling a gap in r²SCAN+rVV10 is usually too narrow, so it needn't be nearer the real one than the gap without."], "values": {"formation_energy_eV_per_atom": -0.05, "energy_above_hull_meV_per_atom": 220, "cohesive_energy_eV_per_atom": 4.74, "band_gap_eV": 1.7, "gap_is_direct": false, "least_direct_gap_eV": 1.76, "density_g_per_cm3": 3.03, "volume_Å3_per_atom": 15.04, "magnetic_order": "none", "formation_energy_with_spin_orbit_eV_per_atom": -0.047, "band_gap_with_spin_orbit_eV": 1.59, "least_direct_gap_with_spin_orbit_eV": 1.65, "covalent_groups_of_non_metals_per_formula_unit": {"C10H8N2": 1}, "dimensions_of_bonding": 1, "is_polar": false, "nearest_neighbours_Å": {"H–C": 1.08, "N–C": 1.34, "C–C": 1.38, "N–Sb": 2.44, "Sb–I": 2.81, "H–I": 2.93}, "neighbours": {"N1 and N2": "2 C at 1.34 Å (119° apart) and 1 Sb at 2.44 to 2.53 Å", "H1, H2, H3, H4, H5, H6, H7 and H8": "1 C at 1.08 to 1.09 Å", "Sb": "2 N at 2.44 and 2.53 Å (175° apart) and 4 I at 2.81 to 3.42 Å [SbN₂I₄ octahedron, uneven bonds, angles 85 to 95°]", "C1, C3, C4 and C8": "1 H at 1.08 to 1.09 Å, 1 N at 1.34 Å and 1 C at 1.38 Å (N–C–C 122 to 123°)", "C2, C5, C7 and C9": "1 H at 1.08 Å and 2 C at 1.38 to 1.40 Å (C–C–C 119 to 120°)", "C6 and C10": "3 C at 1.39 to 1.47 Å", "I1 and I3": "1 Sb at 2.81 to 2.90 Å", "I2": "1 H at 2.93 Å (bonded to another atom) and 2 Sb at 3.15 and 3.42 Å (Sb–I–Sb 88°)"}, "shortest_distances_of_other_pairs_Å": {"Sb–C": 3.28}, "lowest_mixture_of_other_formulas": [{"formula": "NH4I", "space_group": "P4/nmm", "share_of_atoms": 0.5, "formation_energy_eV_per_atom": -0.499, "structure_is_from": "the Materials Project"}, {"formula": "C", "share_of_atoms": 0.417}, {"formula": "SbI3", "space_group": "R-3", "share_of_atoms": 0.056, "formation_energy_eV_per_atom": -0.367, "structure_is_from": "the Materials Project"}, {"formula": "Sb", "share_of_atoms": 0.028}], "energy_above_that_mixture_meV_per_atom": 220}, "measured": ["Measured at 100 K: a = 7.624 Å, b = 9.984 Å, c = 10.755 Å, α = 117.03°, β = 90.14° and γ = 95.47° (Sorg et al., Dalton transactions, 2020; COD 7703800). The relaxed volume is 0.4% smaller. In the measured cell, the relaxed fractional coordinates put every atom but H within 0.05 Å of its measured place, and every H within 0.18 Å. A measured place of H is often rough, above all where it was found with X-rays, which hardly see H and put it too near the atom that it is bonded to.", "Measured: volume 15.10 Å³/atom (100 K, diffraction)."], "structure": {"cell": {"a": 7.597, "b": 10.021, "c": 10.783, "alpha": 117.72, "beta": 90.38, "gamma": 95.56}, "sites": [["N", "2i", 0.1361, 0.1234, 0.2861], ["N", "2i", 0.2725, 0.3111, 0.7473], ["H", "2i", 0.068, 0.7641, 0.7326], ["H", "2i", 0.095, 0.3359, 0.6155], ["H", "2i", 0.1297, 0.4493, 0.271], ["H", "2i", 0.2939, 0.5303, 0.588], ["H", "2i", 0.319, 0.5083, 0.1394], ["H", "2i", 0.3564, 0.0261, 0.3051], ["H", "2i", 0.4292, 0.7715, 0.6898], ["H", "2i", 0.4668, 0.3003, 0.8763], ["Sb", "2i", 0.0546, 0.0979, 0.7367], ["C", "2i", 0.0746, 0.2406, 0.279], ["C", "2i", 0.186, 0.3589, 0.2804], ["C", "2i", 0.226, 0.3749, 0.6686], ["C", "2i", 0.3113, 0.1227, 0.2995], ["C", "2i", 0.3376, 0.4835, 0.654], ["C", "2i", 0.3692, 0.3571, 0.2898], ["C", "2i", 0.4309, 0.2378, 0.3034], ["C", "2i", 0.4329, 0.3543, 0.8139], ["C", "2i", 0.4469, 0.5388, 0.1964], ["C", "2i", 0.4934, 0.4722, 0.2784], ["I", "2i", 0.1417, 0.7085, 0.0293], ["I", "2i", 0.242, 0.8614, 0.4801], ["I", "2i", 0.288, 0.0599, 0.9177]], "relaxed_in": "r²SCAN+rVV10", "before_relaxation": {"source": "a measured one from the Crystallography Open Database", "space_group": "P-1", "cell": {"a": 7.624, "b": 9.984, "c": 10.755, "alpha": 117.03, "beta": 90.14, "gamma": 95.47}, "sites": [["N", "2i", 0.1346, 0.1189, 0.2824], ["N", "2i", 0.2716, 0.3108, 0.7478], ["H", "2i", 0.0488, 0.7593, 0.7292], ["H", "2i", 0.1156, 0.3474, 0.6221], ["H", "2i", 0.1403, 0.4399, 0.273], ["H", "2i", 0.3011, 0.5322, 0.6009], ["H", "2i", 0.3365, 0.512, 0.1479], ["H", "2i", 0.3534, 0.0353, 0.3034], ["H", "2i", 0.4469, 0.7691, 0.6875], ["H", "2i", 0.4655, 0.3068, 0.8697], ["Sb", "2i", 0.0545, 0.0973, 0.7364], ["C", "2i", 0.075, 0.2378, 0.2765], ["C", "2i", 0.1868, 0.3575, 0.2782], ["C", "2i", 0.2283, 0.3773, 0.67], ["C", "2i", 0.3104, 0.1179, 0.2964], ["C", "2i", 0.3385, 0.4867, 0.6557], ["C", "2i", 0.3694, 0.3537, 0.2879], ["C", "2i", 0.4302, 0.2337, 0.3008], ["C", "2i", 0.4325, 0.3528, 0.8141], ["C", "2i", 0.4489, 0.5391, 0.1961], ["C", "2i", 0.4936, 0.4705, 0.2766], ["I", "2i", 0.1396, 0.7103, 0.0337], ["I", "2i", 0.2395, 0.8583, 0.4824], ["I", "2i", 0.2818, 0.0588, 0.9169]]}}, "notes_on_the_results": {"notes": ["DFT reaches this structure both by itself and after a learned potential has taken the relaxation's first steps. No distortion of lower symmetry was looked for, except any that an order of spins or orbitals brings, so the crystal may be unstable against one.", "Through its 2 N and 4 I, Sb shares an edge with 1 Sb. That count leaves out C.", "The strongest bonds, judged by their lengths, form chains, and the shortest contact between those is H–H at 2.71 Å. Between atoms other than H it is C–C at 3.65 Å.", "The formation energy is relative to N₂ molecules, H₂ molecules, rhombohedral Sb, graphite and solid I₂.", "No moments survive from a start with parallel spins.", "The band gap is indirect, from the zone-boundary point k = (0.5, 0, 0) to the zone-boundary point k = (0.5, −0.5, 0). The least direct gap lies at the zone-boundary point k = (0.5, −0.5, 0). Here k is in the reciprocal axes of the conventional cell."]}, "run_times": {"relaxation_and_ground_state": ["The learned potential PET-MAD, first guess at the structure, which DFT may not use (48 atoms): 34 s on 4 vCPUs (Intel Xeon).", "r²SCAN+rVV10 single point, 3 runs (48 atoms): from 8 s (12 k-points) to 17 s (18 k-points, spin-polarised) on 16 vCPUs (AMD EPYC), summing to 41 s.", "r²SCAN+rVV10 relaxation, 4 runs (48 atoms): from 15 s (18 k-points, 2 steps) to 42 s (12 k-points, 14 steps) on 16 vCPUs (AMD EPYC), summing to 1.9 min.", "r²SCAN+rVV10 single point with band energies, 3 runs (48 atoms, 18 k-points): from 20 s (bands at 30 k-points) to 27 s (bands at 53 k-points) on 16 vCPUs (AMD EPYC), summing to 73 s.", "r²SCAN+rVV10+SOC single point with band energies, 2 runs (48 atoms, 12 k-points): 29 s (bands at 13 k-points) and 33 s (with a search for the band edges over many further k-points) on 16 vCPUs (AMD EPYC).", "Together these used 80 vCPU-minutes."]}}